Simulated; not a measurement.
{"formula": "SrCN2", "space_group": "R-3m", "property": "surface energy and band edges", "of": {"face": "(1 1 -2 0)", "termination": "SrCN2, with SrCN2 at 1.99 Å beneath it as cut"}, "method": {"name": "r²SCAN on a slab, with HSE06 for the band edges that are marked so", "program": "dft", "known_error": "In our tests on ten faces, ionisation energies were on average 0.4 eV off in HSE06 and 0.8 in r²SCAN, and up to 1.1 and 1.7 too low (MgO), and seven faces' affinities 0.3 and 0.4 eV off on average, and up to 0.9 and 1.2; the surface energy is untested."}, "notes": ["The band edges are the crystal's own, and leave out the face's states in the gap.", "The cut breaks 11.6 Sr–N (2.63 Å) bonds per nm², for the two new faces together.", "The slab is bare and stoichiometric. A learned potential (PET-OMat) chose its cut and starting positions, from which r²SCAN relaxed it, with its middle held. A reconstruction may have been missed.", "The remaining notes are on the crystal's structure and ground state.", "The gap in r²SCAN is typically 20 to 30% too narrow, by our tests."], "caution": "Some of these results are doubtful; see the notes after them.", "structure": {"cell": {"a": 3.973, "c": 15.095}, "sites": [["Sr", "3a", 0, 0, 0], ["C", "3b", 0, 0, 0.5], ["N", "6c", 0, 0, 0.4185]], "relaxed_in": "r²SCAN", "starting_structure": "a measured one from the Crystallography Open Database", "slab": {"atoms": 40, "thickness_A": 19.9, "surface_cell": {"a": 5.53, "b": 6.81, "gamma": 66.9}}}, "values": {"surface_energy_J_per_m2": 0.65, "ionisation_energy_eV": 4.39, "electron_affinity_eV": 0.85, "ionisation_energy_hse06_eV": 4.93, "electron_affinity_hse06_eV": 0.54, "gap_at_face_eV": 2.95, "filled_surface_states_above_valence_top_eV": 0.39, "empty_surface_states_below_conduction_bottom_eV": 0.21, "tensile_surface_stress_averaged_over_directions_N_per_m": -0.4, "outer_atoms_move_out_from_slab_middle_A": {"Sr": -0.17, "C": -0.12, "N": -0.13}}, "ground_state": {"method": "r²SCAN", "program": "dft", "energy_above_hull_meV_per_atom": 0, "magnetic_order": "none"}, "notes_on_the_results": {"notes": ["The lowest of the face's empty states lies only 1.05 eV under the vacuum level, and so may reach well outside the face."]}, "run_times": {"this_property": ["The learned potential PET-OMat, first guess at the structure, which DFT may not use (4 atoms): 10 s on 4 vCPUs (AMD EPYC).", "The learned potential PET-OMat, screening and relaxations of candidate slabs, 3 runs (at most 128 atoms): from 72 s (1 face) to 4.2 min (14 faces) on 16 vCPUs (AMD EPYC), summing to 7.9 min.", "r²SCAN relaxation in a fixed cell, 5 runs (cell with vacuum): from 9 s (28 atoms, 15 k-points, 4 steps) to 58 s (48 atoms, 9 k-points, 9 steps) on 16 vCPUs, summing to 1.7 min.", "r²SCAN single point, 7 runs: from 6 s (4 atoms, 156 k-points) to 21 s (20 atoms, 24 k-points, cell with vacuum) on 4 vCPUs (AMD EPYC), summing to 75 s.", "r²SCAN single point, 3 runs (cell with vacuum): from 6 s (28 atoms, 24 k-points) to 24 s (48 atoms, 9 k-points) on 16 vCPUs (AMD EPYC), summing to 43 s.", "r²SCAN single point with band energies, 2 runs (cell with vacuum): 19 s (28 atoms, 24 k-points, bands at 33 k-points) and 32 s (40 atoms, 12 k-points, bands at 29 k-points) on 16 vCPUs (AMD EPYC).", "r²SCAN single point with band energies (4 atoms, 108 k-points, bands at 1 k-point): 4 s on 4 vCPUs (AMD EPYC).", "HSE06 single point with band energies (4 atoms, 108 k-points, bands at 2 k-points): 7 s on 16 vCPUs (AMD EPYC).", "HSE06 single point, 2 runs (cell with vacuum): 83 s (20 atoms, 12 k-points) and 2.5 min (28 atoms, 6 k-points) on 16 vCPUs (AMD EPYC).", "Together these used 4.1 vCPU-hours.", "These runs were for 3 cuts of its faces together."]}}